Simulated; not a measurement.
{"material": "amorphous SiO₂/largely crystalline HfO₂ with an oxide layer of 50% Ba and 50% In", "family": "dipole layers between amorphous silica and largely crystalline hafnia", "design": {"dopant": "In", "codopant": "Ba", "share": 50}, "added_cations_1e14_per_cm2": {"Ba": 3.63, "In": 3.63}, "method": "Learned potentials made this structure. NEP89 quenched the two films, and PET-MAD relaxed them, and then, with every mass set to 25 u, melted the middle of the stack at 5000 K, held it at 3200 K for 4.5 ps, cooled it to 1400 K in 9 ps and then to 100 K, and relaxed it. r²SCAN at 500 eV (PAW, Γ point, dipole correction) then relaxed it for up to 12 steps, towards 0.12 eV/Å. Atoms tagged 0 stayed where the potentials put them, and those tagged 2 moved as one body. The undoped stacks' and crystalline oxides' values were calculated beforehand in the DFT code, with the same PAW files. A threshold shift is the vacuum step of a blank, which is the same stack with a layer of HfO₂, less this stack's.", "check_against_measurements": "This method missed its check: for six elements, differences between mean shifts were 0.32 V off, where 0.25 was allowed and predicting no change gives 0.44. That supports a large change's direction, and not its size. The other quantities are unchecked. No measured shift was compared for Ba. No measured shift was compared for In.", "limits": "There is no silicon channel, gate metal or fixed charge, and the layer was put at the interface by hand. The potentials have no explicit long-range electrostatics. PET-MAD's energies favour large dipoles more than r²SCAN's do, so it probably exaggerates differences between layers. The slab's free faces can set its gap. The melt's height is fixed by an assumed volume for each oxide, which the added thickness mostly repeats.", "note": "This is one small glass. Its step scatters from glass to glass by 0.6 to 1.2 V, depending on the layer, so only the mean of many is a prediction. A state's shares are as the DFT code divides it among the atoms, and another division would give other shares.", "zero_of_the_shifts": "The blank only adds HfO₂ to HfO₂, which should shift nothing, yet its vacuum step lies 0.26 ± 0.05 V from that of the stack with no layer, for an unknown cause. So the zero of these shifts is unsure by about that much, and those from the blank were mostly more negative than the measured ones.", "threshold_shift_of_all_cells_V": {"mean": -0.942, "standard_error": 0.076, "cells": 127, "mean_from_the_stack_with_no_layer": -0.672}, "r2SCAN": {"vacuum_step_hafnia_less_silica_eV": -1.676, "slab_gap_eV": 2.148, "highest_filled_state_shares": {"O": 0.94, "Si": 0.06, "Hf": 0.0, "In": 0.0, "Ba": 0.0}, "lowest_empty_state_shares": {"O": 0.58, "Si": 0.02, "Hf": 0.06, "In": 0.3, "Ba": 0.04}, "threshold_shift_V": 0.928, "largest_force_left_eV_per_angstrom": 0.107, "dopants": {"Ba": {"effective_coordination_number": 5.02, "oxygen_bond_angstrom": 2.719, "share_of_its_oxygens_on_Si": 0.59, "share_of_its_oxygens_on_Hf": 0.29}, "In": {"effective_coordination_number": 4.08, "oxygen_bond_angstrom": 2.08, "share_of_its_oxygens_on_Si": 0.23, "share_of_its_oxygens_on_Hf": 0.54}}, "Si_O_Si_bridges": 43, "oxygens_on_one_Si": 9, "O_O_bonds": 0}, "structure_from_the_learned_potentials": {"cell_angstrom": [10.5, 10.5, 29.0], "elements": "O Si Si O Si Si O O O O O O O O Si Si O Si O O Si O Si O O O O O O O O O Si Si Si Si O Si O O O O O O O O O Si Si Si O O Si O Si Si Si O O Si O Si O O O O O O O O Si O O O O Hf O Hf Hf O O Hf O O Hf O O O O O O O O O Hf O O O O Hf Hf O Hf Hf Hf O O Hf O Hf O O Hf Hf Hf O Hf O Hf Hf O Hf O O O O O O O O O O O O Hf O O Hf O O Hf Hf O O O O O O In Ba O Ba O O In In In O O O Ba Ba", "tags": "001111010100100111101010100001111000001110011111100001000101111000001001212112212111211222221112121212211222212222211212111111122121111222211212111111111111111111", "positions_angstrom": [[3.792, 8.636, 7.518], [7.759, 6.128, 5.785], [9.061, 0.961, 9.005], [6.218, 9.581, 11.741], [10.356, 8.846, 8.678], [0.944, 0.398, 10.622], [2.529, 9.743, 5.589], [4.205, 5.482, 9.754], [0.84, 8.974, 7.393], [9.73, 7.381, 8.804], [9.82, 1.981, 7.921], [0.315, 0.647, 5.901], [10.08, 1.225, 10.227], [5.934, 2.507, 5.495], [5.158, 8.145, 8.26], [7.085, 0.465, 11.646], [7.814, 3.886, 11.754], [3.009, 1.76, 8.77], [1.536, 3.312, 13.232], [5.305, 6.587, 7.877], [1.337, 4.809, 12.758], [7.894, 6.068, 7.396], [4.185, 5.556, 11.341], [7.062, 10.428, 5.449], [6.158, 3.084, 9.731], [6.581, 5.103, 5.337], [7.075, 1.338, 7.647], [5.059, 8.904, 5.212], [7.426, 7.683, 5.376], [5.012, 8.525, 9.795], [0.982, 0.383, 12.206], [7.391, 0.88, 9.902], [6.338, 3.333, 11.352], [0.003, 4.905, 5.924], [1.467, 10.311, 6.674], [2.9, 5.617, 5.718], [6.392, 8.9, 7.517], [5.436, 4.038, 5.803], [9.867, 4.872, 15.257], [1.398, 5.905, 14.033], [8.388, 0.489, 12.482], [0.161, 3.307, 5.771], [8.515, 2.015, 5.598], [5.124, 4.29, 11.895], [10.369, 5.007, 11.984], [2.977, 3.291, 8.924], [2.414, 1.01, 10.179], [8.806, 5.22, 11.451], [6.076, 1.719, 8.86], [7.073, 1.446, 6.029], [10.377, 5.223, 7.523], [4.625, 1.343, 8.227], [3.629, 8.592, 5.882], [8.829, 5.186, 9.798], [6.535, 8.962, 5.878], [9.963, 1.967, 6.301], [4.356, 5.309, 8.142], [2.661, 5.399, 11.92], [9.2, 5.596, 5.203], [0.128, 6.272, 15.074], [0.683, 9.358, 10.017], [4.882, 8.613, 11.412], [9.14, 9.939, 8.482], [1.372, 5.433, 5.25], [4.016, 4.548, 5.131], [2.956, 5.472, 7.344], [5.168, 4.098, 7.418], [2.117, 0.875, 7.748], [8.111, 6.504, 12.096], [3.246, 7.139, 5.311], [9.157, 5.873, 8.376], [6.085, 1.799, 11.953], [4.264, 7.374, 23.869], [2.472, 3.801, 18.188], [0.766, 10.189, 23.824], [6.107, 0.128, 19.787], [4.242, 9.104, 20.148], [0.766, 3.569, 22.334], [4.266, 8.82, 22.347], [9.7, 3.766, 18.272], [6.018, 4.984, 21.852], [2.542, 5.193, 19.691], [7.676, 6.375, 20.088], [4.524, 0.932, 16.353], [4.265, 3.568, 22.336], [6.206, 9.322, 18.198], [4.218, 1.089, 19.888], [6.018, 10.234, 21.862], [0.765, 4.934, 23.809], [7.763, 10.188, 23.823], [7.768, 4.935, 23.809], [2.516, 4.983, 21.853], [7.669, 3.817, 19.948], [7.214, 9.109, 14.914], [2.471, 10.467, 19.794], [7.763, 2.13, 23.865], [9.52, 8.801, 18.275], [7.763, 7.375, 23.867], [2.399, 1.289, 18.061], [6.014, 6.23, 23.439], [7.697, 7.771, 18.634], [4.263, 2.128, 23.867], [0.766, 8.822, 22.349], [0.815, 2.543, 18.672], [8.049, 2.415, 18.366], [2.516, 2.454, 22.052], [9.516, 7.708, 22.057], [7.765, 8.822, 22.348], [9.514, 10.234, 21.867], [5.885, 5.183, 19.646], [6.014, 7.707, 22.056], [2.515, 10.235, 21.864], [9.514, 6.229, 23.439], [9.514, 0.987, 23.448], [2.515, 6.23, 23.439], [0.808, 9.046, 20.19], [9.368, 5.182, 19.679], [0.765, 2.131, 23.863], [9.604, 10.325, 19.727], [6.015, 0.983, 23.446], [6.131, 1.659, 18.41], [0.821, 7.724, 18.223], [2.718, 6.618, 18.165], [7.94, 1.02, 19.97], [0.823, 3.842, 20.241], [6.744, 5.952, 15.151], [9.727, 1.206, 18.125], [9.514, 2.455, 22.053], [4.269, 10.186, 23.821], [4.267, 6.347, 20.045], [4.266, 4.934, 23.809], [5.938, 6.759, 18.156], [0.621, 6.28, 19.587], [0.798, 1.116, 20.111], [4.258, 7.889, 18.536], [9.516, 4.983, 21.851], [6.013, 2.455, 22.052], [7.764, 3.57, 22.334], [2.516, 7.709, 22.057], [4.245, 3.766, 20.159], [4.262, 2.506, 18.384], [2.515, 0.985, 23.447], [7.78, 9.062, 20.228], [0.765, 7.375, 23.868], [8.796, 6.2, 17.854], [3.641, 9.321, 12.085], [2.339, 9.163, 18.176], [9.766, 7.427, 14.339], [5.808, 9.821, 16.103], [4.322, 5.752, 15.879], [4.2, 8.452, 16.464], [3.275, 1.388, 12.875], [0.78, 6.993, 16.379], [7.787, 2.888, 16.469], [7.73, 7.361, 13.968], [2.765, 10.3, 16.394], [8.092, 4.882, 16.272], [4.843, 6.986, 11.878], [5.35, 4.198, 17.908], [1.684, 0.027, 14.756], [9.984, 1.692, 14.008], [1.34, 8.535, 13.0]]}, "structure_after_r2SCAN": {"cell_angstrom": [10.5, 10.5, 29.0], "elements": "O Si Si O Si Si O O O O O O O O Si Si O Si O O Si O Si O O O O O O O O O Si Si Si Si O Si O O O O O O O O O Si Si Si O O Si O Si Si Si O O Si O Si O O O O O O O O Si O O O O Hf O Hf Hf O O Hf O O Hf O O O O O O O O O Hf O O O O Hf Hf O Hf Hf Hf O O Hf O Hf O O Hf Hf Hf O Hf O Hf Hf O Hf O O O O O O O O O O O O Hf O O Hf O O Hf Hf O O O O O O In Ba O Ba O O In In In O O O Ba Ba", "tags": "001111010100100111101010100001111000001110011111100001000101111000001001212112212111211222221112121212211222212222211212111111122121111222211212111111111111111111", "positions_angstrom": [[3.792, 8.636, 7.518], [7.759, 6.128, 5.785], [9.134, 0.946, 9.031], [6.19, 9.545, 11.687], [10.37, 8.816, 8.677], [1.043, 0.309, 10.612], [2.529, 9.743, 5.589], [4.331, 5.373, 9.75], [0.84, 8.974, 7.393], [9.723, 7.358, 8.856], [9.82, 1.981, 7.921], [0.315, 0.647, 5.901], [10.206, 1.18, 10.213], [5.934, 2.507, 5.495], [5.158, 8.145, 8.26], [7.158, 0.351, 11.597], [8.006, 3.638, 11.683], [3.021, 1.727, 8.794], [1.819, 3.026, 13.064], [5.305, 6.587, 7.877], [1.535, 4.501, 12.565], [7.894, 6.068, 7.396], [4.377, 5.437, 11.325], [7.062, 10.428, 5.449], [6.186, 3.023, 9.75], [6.581, 5.103, 5.337], [7.075, 1.338, 7.647], [5.059, 8.904, 5.212], [7.426, 7.683, 5.376], [4.986, 8.462, 9.799], [1.072, 0.192, 12.185], [7.471, 0.851, 9.892], [6.473, 3.2, 11.357], [0.003, 4.905, 5.924], [1.467, 10.311, 6.674], [2.9, 5.617, 5.718], [6.392, 8.9, 7.517], [5.436, 4.038, 5.803], [9.902, 4.269, 14.854], [1.438, 5.56, 13.843], [8.484, 0.275, 12.386], [0.161, 3.307, 5.771], [8.515, 2.015, 5.598], [5.341, 4.226, 11.932], [10.583, 4.678, 11.748], [2.942, 3.248, 8.991], [2.522, 0.882, 10.18], [9.002, 4.939, 11.318], [6.082, 1.692, 8.85], [7.073, 1.446, 6.029], [10.377, 5.223, 7.523], [4.625, 1.343, 8.227], [3.629, 8.592, 5.882], [8.881, 5.004, 9.691], [6.535, 8.962, 5.878], [9.963, 1.967, 6.301], [4.356, 5.309, 8.142], [2.858, 5.243, 11.874], [9.2, 5.596, 5.203], [0.128, 5.719, 14.846], [0.731, 9.279, 10.002], [4.938, 8.471, 11.416], [9.177, 9.926, 8.497], [1.372, 5.433, 5.25], [4.016, 4.548, 5.131], [2.956, 5.472, 7.344], [5.168, 4.098, 7.418], [2.117, 0.875, 7.748], [8.359, 6.253, 11.944], [3.246, 7.139, 5.311], [9.157, 5.873, 8.376], [6.198, 1.69, 11.974], [4.275, 6.352, 23.556], [2.486, 2.799, 17.869], [0.777, 9.166, 23.512], [6.15, -0.839, 19.486], [4.258, 8.118, 19.863], [0.777, 2.546, 22.022], [4.277, 7.798, 22.034], [9.744, 2.808, 17.954], [6.029, 3.961, 21.54], [2.576, 4.175, 19.378], [7.691, 5.388, 19.801], [4.409, 0.169, 16.101], [4.276, 2.546, 22.024], [6.219, 8.35, 17.91], [4.27, 0.11, 19.508], [6.029, 9.211, 21.55], [0.776, 3.912, 23.496], [7.774, 9.166, 23.511], [7.779, 3.913, 23.497], [2.527, 3.96, 21.541], [7.68, 2.826, 19.589], [7.034, 8.57, 14.518], [2.502, 9.512, 19.512], [7.774, 1.108, 23.552], [9.515, 7.838, 18.033], [7.774, 6.353, 23.555], [2.377, 0.29, 17.789], [6.026, 5.208, 23.126], [7.702, 6.786, 18.364], [4.274, 1.106, 23.555], [0.777, 7.8, 22.037], [0.826, 1.553, 18.376], [8.065, 1.472, 17.989], [2.527, 1.432, 21.739], [9.527, 6.685, 21.745], [7.776, 7.799, 22.035], [9.525, 9.212, 21.555], [5.887, 4.172, 19.323], [6.026, 6.685, 21.744], [2.526, 9.212, 21.552], [9.526, 5.207, 23.127], [9.525, -0.035, 23.136], [2.526, 5.208, 23.126], [0.822, 8.063, 19.899], [9.39, 4.195, 19.38], [0.776, 1.108, 23.551], [9.596, 9.374, 19.428], [6.026, -0.039, 23.133], [6.196, 0.612, 17.976], [0.847, 6.794, 18.084], [2.726, 5.643, 17.894], [7.953, 0.082, 19.654], [0.85, 2.828, 19.936], [6.83, 5.277, 14.918], [9.721, 0.245, 17.807], [9.525, 1.433, 21.741], [4.28, 9.164, 23.508], [4.294, 5.359, 19.742], [4.277, 3.912, 23.497], [5.948, 5.779, 17.849], [0.647, 5.272, 19.356], [0.79, 0.121, 19.817], [4.268, 6.91, 18.266], [9.527, 3.96, 21.539], [6.024, 1.433, 21.74], [7.775, 2.547, 22.022], [2.527, 6.686, 21.744], [4.273, 2.778, 19.84], [4.287, 1.48, 17.954], [2.526, -0.037, 23.134], [7.766, 8.098, 19.935], [0.776, 6.352, 23.556], [8.847, 5.253, 17.594], [3.636, 9.001, 12.133], [2.389, 8.195, 17.932], [9.743, 6.939, 14.282], [5.774, 9.091, 15.933], [4.395, 4.972, 15.502], [4.209, 7.626, 16.192], [3.393, 0.907, 13.007], [0.767, 6.232, 16.226], [7.906, 2.082, 16.096], [7.726, 6.811, 13.815], [2.718, 9.323, 16.129], [8.159, 4.09, 15.943], [5.078, 6.847, 11.844], [5.363, 3.201, 17.57], [1.624, -0.576, 14.613], [10.081, 1.454, 13.908], [1.124, 8.19, 12.711]]}, "run_times": ["melt and quench of 2 cells with the learned potential PET-MAD, 64 runs (162 atoms): 2,210 to 11,181 s each on 4 vCPUs (AMD EPYC, Intel Xeon).", "r²SCAN relaxation, 127 runs (162 atoms): 112 to 1,257 s each on 16 vCPUs (AMD EPYC, Intel Xeon).", "HSE06 single point, 4 runs (162 atoms): 539 to 985 s each on 16 vCPUs (AMD EPYC, Intel Xeon)."]}